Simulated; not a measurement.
{"formula": "AgCuHgSnTe4", "space_group": "I-4", "property": "electronic permittivity and Born charges", "method": {"name": "HSE06 perturbation theory, with the ions held, on the structure from r²SCAN+rVV10", "program": "dft", "known_error": "In our tests of HSE06 on 19 crystals without moments, the electronic permittivity was typically 2% from the measured one, and at worst 35% too low."}, "notes": ["HSE06, or a U, can also open a gap in a crystal that is really a metal, and an insulator's response then doesn't apply to it.", "The structure's stability wasn't tested in HSE06.", "The remaining notes are on the crystal's structure and ground state.", "r²SCAN+rVV10 puts Cu's and Ag's filled d levels too high, so such a compound's gap is typically 0.6 to 1.1 eV too narrow, and can close."], "caution": "Some of these results are doubtful; see the notes after them.", "structure": {"cell": {"a": 6.367, "c": 12.411}, "sites": [["Ag", "2a", 0, 0, 0], ["Cu", "2b", 0, 0, 0.5], ["Hg", "2c", 0, 0.5, 0.25], ["Sn", "2d", 0, 0.5, 0.75], ["Te", "8g", 0.2331, 0.2397, 0.6133]], "relaxed_in": "r²SCAN+rVV10", "starting_structure": "a calculated one from the Open Quantum Materials Database"}, "values": {"electronic_permittivity": null, "refractive_index": null, "principal_refractive_indices": null, "birefringence": null, "reflectance_below_the_gap": null, "electronic_polarisability_Å3_per_formula_unit": null, "electronic_permittivity_tensor": null, "born_charges_e": null}, "ground_state": {"method": "r²SCAN+rVV10", "program": "dft", "energy_above_hull_meV_per_atom": 10, "magnetic_order": "none"}, "notes_on_the_results": {"notes": ["The numbers that follow are only as calculated, and are too unsure to count as results. The response to a field didn't converge with the k-points of our usual mesh, and no finer one was run. In HSE06 the least direct gap is under 0.3 eV, which is too small for us to rely on the response to a field.", "Electronic permittivity ε∞, with the ions held: 10.95 in the plane of a and b and 11.38 along c, with a mean of 11.09. Well below the gap and above the vibrations, the mean gives a refractive index of 3.330, and the birefringence is 0.064, with the higher index for a field along c.", "Born charges in e, as means over directions: Ag +1.27, Cu +1.03 (principal values +0.79, +1.14 and +1.14), Hg +3.26, Sn +2.61, Te −2.04 (principal values −3.15, −1.73 and −1.24).", "The crystal has no gap in r²SCAN+rVV10, and a separate run found one of 0.29 eV in HSE06. Band gap in HSE06, with spin–orbit coupling: none, or under 0.05 eV, against 0.29 eV without it.", "Where the gap without exact exchange is narrow or closed, as it is here, HSE06's electronic permittivity can be far off."]}, "run_times": {"this_property": ["HSE06 single point (8 atoms, 32 k-points): 43 s on 16 vCPUs (AMD EPYC).", "HSE06 DFPT permittivity and Born charges with their ground state (8 atoms, 32 k-points): 16 min on 16 vCPUs (Intel Xeon).", "Together these used 4.3 vCPU-hours."]}}